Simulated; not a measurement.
{"formula": "Er2O2Se", "space_group": "P-3m1", "property": "lattice thermal conductivity", "of": {"temperature_K": 600}, "method": {"name": "the phonons' Boltzmann equation with three-phonon, four-phonon and isotope scattering, and wave-like tunnelling between branches, on forces from r²SCAN", "program": "Our DFT code, phono3py 4.13 and FourPhonon 1.3, with our own scripts for the force constants", "known_error": "In our test of r²SCAN near 300 K on 44 crystals that are bonded in three dimensions, it lay typically 13% above single crystals' measured values and 50% above polycrystals', and one in ten was off by a factor of 2."}, "notes": ["The conductivity is a mean over directions, for the perfect lattice as it is at 0 K, whether or not that survives to this temperature.", "The force constants were fitted to the forces in 114 randomly displaced supercells, with Born charges found by perturbation theory in our DFT code with r²SCAN.", "The strongest bonds set the cubic forces' share, which says little of a loosely held atom.", "The carriers' medians are weighted by the heat that each mode carries, and that of the free path needn't be the product of the other two. These medians follow whichever modes still carry the heat, so more scattering can raise them.", "Branches are counted from the lowest at each wavevector.", "The phonons' mesh has 2,601 wavevectors, and a listed mode's share of the heat is that of all its equivalent wavevectors together. The modes nearest Γ also stand for the longer waves that the mesh misses, so their shares, and those of the lowest frequencies, depend on the mesh.", "Tunnelling between branches is in the conductivity, and is left out of the shares of the heat and of the medians.", "The grains' walls are taken to scatter every phonon. The values by axis within one grain have the bulk crystal's tunnelling.", "The 4f levels of Er, which scatter phonons and hold heat in a real crystal, are left out.", "Wavevectors q are in the reciprocal axes of the conventional cell.", "Our tests of these vibrations against measurement had no crystal with a partly filled 4f shell in the core.", "The remaining notes are on the crystal's structure and ground state.", "Er is calculated as trivalent, with its 4f electrons held in the core, so their moment and levels are left out. Its PAW file is pslibrary's, regenerated with an added f projector that was set by agreement with VASP.", "The gap in r²SCAN is usually too narrow, but the 4f levels that are left out, above all Pr's and Tb's, can really lie inside a wide gap, and make the real one narrower still."], "structure": {"cell": {"a": 3.779, "c": 6.724}, "sites": [["Er", "2d", "1/3", "2/3", 0.2918], ["O", "2d", "1/3", "2/3", 0.6253], ["Se", "1a", 0, 0, 0]], "relaxed_in": "r²SCAN", "starting_structure": "a measured one from the Crystallography Open Database"}, "values": {"conductivity_W_per_m_K": 7.1, "conductivity_by_axis_W_per_m_K": {"a": 8.1, "b": 8.1, "c": 5.0}, "isotopically_pure_conductivity_W_per_m_K": 7.2, "conductivity_in_100_nm_grains_W_per_m_K": 5.3, "conductivity_by_axis_within_one_100_nm_grain_W_per_m_K": {"a": 6.2, "b": 6.2, "c": 3.6}, "frequency_below_which_heat_is_carried_in_100_nm_grains_cm-1": {"50%": 92, "90%": 154}, "percent_of_heat_by_the_lowest_three_branches_in_100_nm_grains": 71, "lattice_thermal_diffusivity_mm2_per_s": 3.0, "isochoric_heat_capacity_MJ_per_m3_K": 2.39, "heat_carriers": {"median_free_path_nm": 20, "median_speed_km_per_s": 2.3, "median_lifetime_ps": 8.9, "percent_of_heat_capacity_that_carries_half_the_heat": 3.5}, "frequency_below_which_heat_is_carried_cm-1": {"50%": 81, "90%": 144}, "percent_of_heat_by_frequency_cm-1": {"0 to 20": 3, "20 to 40": 16, "40 to 60": 15, "60 to 80": 15, "80 to 100": 17, "100 to 120": 16, "120 to 140": 7, "140 to 160": 5, "160 to 180": 2, "over 180": 4}, "percent_of_heat_by_branch": {"1": 25, "2": 26, "3": 26, "4": 9, "5": 5, "6": 2, "7 to 15": 7}, "modes_that_carry_the_most_heat": [{"branch": 3, "at": "q = (1/17, 0, 0)", "equivalent_wavevectors": 6, "frequency_cm-1": 29, "speed_km_per_s": 4.9, "lifetime_ps": 54, "percent_of_heat": 4.0}, {"branch": 3, "at": "q = (1/17, 0, 1/9)", "equivalent_wavevectors": 6, "frequency_cm-1": 41, "speed_km_per_s": 4.9, "lifetime_ps": 27, "percent_of_heat": 1.7}, {"branch": 1, "at": "q = (1/17, 0, 0)", "equivalent_wavevectors": 6, "frequency_cm-1": 16, "speed_km_per_s": 2.6, "lifetime_ps": 76, "percent_of_heat": 1.6}, {"branch": 1, "at": "q = (0, 1/17, 1/9)", "equivalent_wavevectors": 6, "frequency_cm-1": 23, "speed_km_per_s": 2.8, "lifetime_ps": 73, "percent_of_heat": 1.5}, {"branch": 3, "at": "q = (0, 0, 1/9)", "equivalent_wavevectors": 2, "frequency_cm-1": 27, "speed_km_per_s": 4.9, "lifetime_ps": 60, "percent_of_heat": 1.5}, {"branch": 2, "at": "q = (0, 1/17, 1/9)", "equivalent_wavevectors": 6, "frequency_cm-1": 23, "speed_km_per_s": 2.8, "lifetime_ps": 66, "percent_of_heat": 1.4}, {"branch": 2, "at": "q = (1/17, 0, 1/9)", "equivalent_wavevectors": 6, "frequency_cm-1": 24, "speed_km_per_s": 2.9, "lifetime_ps": 54, "percent_of_heat": 1.2}, {"branch": 1, "at": "q = (0, 2/17, 1/9)", "equivalent_wavevectors": 6, "frequency_cm-1": 35, "speed_km_per_s": 2.4, "lifetime_ps": 86, "percent_of_heat": 1.0}], "heat_capacity_weighted_anharmonic_linewidth_percent_of_frequency": 2.4, "cubic_forces_at_classical_thermal_displacements_percent_of_harmonic": 20, "four_phonon_percent_of_heat_carrying_phonons_scattering": 11, "tunnelling_percent_of_conductivity": 2}, "ground_state": {"method": "r²SCAN", "program": "our DFT code", "energy_above_hull_meV_per_atom": 0, "magnetic_order_without_4f_moments": "none"}, "notes_on_the_results": {"notes": ["The conductivity would be 15% higher without four-phonon scattering, and 2% lower in the relaxation-time approximation.", "Our own correction for the longest sound waves, which phono3py's mesh samples poorly, gives 6% of the conductivity.", "Tunnelling isn't calculated again for the mean values without four-phonon scattering, with one isotope of each element and in grains, but is held at 0.17 W/(m K).", "By the fitted force constants, the lowest optical mode at Γ is 106 cm⁻¹, moving the atoms mostly perpendicular to c, with 98% of its kinetic energy on Er; and the lowest mode of the waves that double the cell, at A, is 61 cm⁻¹, moving the atoms mostly perpendicular to c, with 93% of its kinetic energy on Er.", "A separate calculation of its harmonic spectrum, by frozen waves, found no imaginary mode at its own wavevectors.", "The remaining notes are on the crystal's structure and ground state.", "An estimate puts this formula's other structure higher. It rests on a stored DFT result in VASP's r²SCAN, shifted by a fit to the scale of our DFT code's r²SCAN. Only the shift depends on a structure that a learned potential relaxed."]}, "run_times": {"this_property": ["Drawing of randomly displaced supercells: 1 s on 4 vCPUs (AMD EPYC).", "Our DFT code, r²SCAN single point, 118 runs: from 7 s (20 atoms, 2×2×2 k-mesh) to 34 s (30 atoms, 18 k-points) on 4 vCPUs (AMD EPYC), summing to 28 min.", "Our DFT code, r²SCAN DFPT permittivity and Born charges with their ground state (5 atoms, 196 k-points, 256-point k-mesh for the field's response in a reduced basis, 864-point k-mesh for the sum of the electric susceptibility): 84 s on 4 vCPUs (AMD EPYC).", "phono3py and FourPhonon, phonon Boltzmann transport with three-phonon scattering and randomly sampled four-phonon processes, after a fit of force constants to given forces (5 atoms, 2,601 three-phonon q-points): 2.1 min on 16 vCPUs (Intel Xeon).", "Together these used 2.5 vCPU-hours."]}}